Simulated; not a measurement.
{"formula": "Rb2S", "space_group": "Fm-3m", "property": "relaxed structure and ground state", "method": {"name": "vdW-DF-cx", "program": "VASP 6.6.1", "in_general": "The crystal is relaxed with density functional theory in VASP, a plane-wave PAW code, using vdW-DF-cx, a nonlocal van der Waals functional, with spin. DFT starts from a learned potential's guess (PET-MAD or PET-OMat) where that lies near the starting structure, and from the starting structure too where the guess goes far. A few collinear magnetic orders are tried wherever a moment survives, and the relaxation keeps the starting symmetry unless such an order lowers it. All this is at 0 K, for perfectly ordered crystals, without zero-point energy, spin–orbit coupling or a Hubbard U. VASP gives the energies, forces and stresses, and our own optimiser moves the atoms and the cell, with the stress corrected for the finite cutoff."}, "values": {"volume_Å3_per_atom": 38.16, "density_g_per_cm3": 2.94, "formation_energy_eV_per_atom": -1.087, "band_gap_eV": 2.05, "least_direct_gap_eV": 2.46, "magnetic_order": "none"}, "structure": {"cell": {"a": 7.708}, "sites": [["Rb", "8c", 0.25, 0.25, 0.25], ["S", "4a", 0, 0, 0]], "relaxed_in": "vdW-DF-cx", "starting_structure": "a measured one from the Crystallography Open Database", "before_relaxation": {"space_group": "Fm-3m", "cell": {"a": 7.65}, "sites": [["Rb", "8c", 0.25, 0.25, 0.25], ["S", "4a", 0, 0, 0]]}}, "measured": ["Measured at an unlisted temperature: a = 7.650 Å (Wyckoff, Crystal Structures, volume 1, 1963; COD 9009068). The relaxed volume is 2.3% larger."], "notes_on_the_results": {"notes": ["Relaxed Rb₂S: space group Fm-3m, 3 atoms in the primitive cell, 38.16 Å³ per atom, 2.94 g/cm³", "Neighbours: Rb has 4 S at 3.34 Å [RbS₄ tetrahedron]. S has 8 Rb at 3.34 Å [SRb₈ cube]. The shortest Rb–Rb distance is 3.85 Å.", "Formation energy: −1.087 eV per atom, from bcc Rb (space group Im-3m) and orthorhombic S₈ (space group Fddd).", "Magnetism: no moments survive from a start with parallel spins.", "Band gap (vdW-DF-cx): 2.05 eV, indirect, from X to Γ. The least direct gap is 2.46 eV, at Γ."]}, "run_times": {"this_calculation": ["VASP, vdW-DF-cx single point (3 atoms, 4×4×4 k-mesh, spin-polarised, light settings): 19 s on 16 vCPUs (Intel Xeon).", "The learned potential PET-OMat, finite-difference Hessian to precondition DFT's relaxation, 2 runs (3 atoms): 8 to 13 s each on 4 vCPUs (Intel Xeon).", "VASP, vdW-DF-cx relaxation, 2 runs (3 atoms, 3 steps): 43 s (4×4×4 k-mesh) and 61 s (6×6×6 k-mesh) on 16 vCPUs (Intel Xeon).", "VASP, vdW-DF-cx single point with band energies (3 atoms, 5×5×5 k-mesh, bands at 38 k-points): 66 s on 16 vCPUs (AMD EPYC).", "Together these used 52 vCPU-minutes."]}}